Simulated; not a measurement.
{"formula": "CsYbAlTe3", "space_group": "Cmcm", "property": "Bader charges", "method": {"name": "r²SCAN+rVV10, with Bader's analysis of the density", "program": "our DFT code", "known_error": "In our tests on over 100 crystals, our DFT code's and VASP's mean charges of an element differed by 0.01 e in the median, and by about 0.3 e at most, in perchlorates, where our DFT code's match a calculation with all the electrons."}, "notes": ["A Bader charge is not an oxidation state: in a salt it's usually smaller, and in an alloy it also counts how the atoms share the space.", "Our own script averages the atoms' charges, and gives any maximum of the density on a bond between two like atoms of a non-metal or metalloid to those atoms.", "Electrons between the atoms, as in an electride, count as an atom's unless the density has a maximum there.", "The values leave out spin–orbit coupling.", "The remaining notes are on the crystal's structure and ground state.", "r²SCAN binds trivalent Yb too weakly, by about 0.6 eV for each Yb atom beyond its usual error, and divalent YbCl₂ by 0.4, in our tests against measurement."], "caution": "The crystal's structure or ground state is in some doubt; see the notes after the results.", "values": {"mean_charges_e": {"Cs": 0.78, "Yb": 1.46, "Al": 1.91, "Te": -1.38}, "mean_basin_volumes_Å3": {"Cs": 39.8, "Yb": 17.5, "Al": 9.0, "Te": 51.1}}, "structure": {"cell": {"a": 4.415, "b": 16.855, "c": 11.81}, "sites": [["Cs", "4c", 0, 0.2594, 0.25], ["Yb", "4a", 0, 0, 0], ["Al", "4c", 0, 0.5428, 0.25], ["Te", "4c", 0, 0.9454, 0.25], ["Te", "8f", 0, 0.3756, 0.5642]], "relaxed_in": "r²SCAN+rVV10", "starting_structure": "a calculated one from the Open Quantum Materials Database"}, "ground_state": {"method": "r²SCAN+rVV10", "program": "our DFT code", "energy_above_hull_meV_per_atom": 29, "magnetic_order": "none"}, "notes_on_the_results": {"notes": ["The remaining notes are on the crystal's structure and ground state.", "r²SCAN puts ytterbium's filled 4f states too high, which often closes a gap. In that functional the crystal's electrons nearly fill whole bands, so the real one may well be a semiconductor.", "Spin–orbit coupling takes the ground state's density of states at the Fermi level from 0.43 to 1.92 per eV per atom. So large a change may come from a sharp peak, and is then unreliable."]}, "run_times": {"this_property": ["Our DFT code, r²SCAN+rVV10 single point with Bader charges (12 atoms, 240 k-points): 37 s on 16 vCPUs (Intel Xeon)."]}}